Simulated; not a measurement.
{"formula": "LaAuPb", "space_group": "P6_3/mmc", "property": "orbital make-up of the electronic states", "method": {"name": "r²SCAN, with Löwdin's projections of the states", "program": "our DFT code", "known_error": "In our tests on 61 crystals, our DFT code and VASP agreed within 0.05 eV on a centre and 1 point on a share nine times in ten, but another choice of orbitals often changes a share by 10 to 60% of itself, and typically moves a centre by 0.1 eV, or by 0.3 for an early metal's d and 0.7 for a metal's p."}, "notes": ["Our DFT code projects the states on free atoms' orbitals, made orthogonal by Löwdin's method, and our own script averages over energy, so counts and shares are approximate.", "A shell's centre is the mean energy of the middle 80% of its filled states, over all its element's atoms, and its marks are the means around their 10% and 90% points. Its count includes its share of the bonds, so a formally empty shell has one too.", "Energies are from the Fermi level, and states are counted down to −12 eV, or −17 for La 5d, Pb 6s and Pb 6p. A shell may have gaps between its marks, so its centre is a mean and needn't be a level. Weight in a distant band can pull a mark far out, and the centre too.", "Densities of states are of both spins, and are converged to about 5%, except beside narrow peaks and in dips. Those at the Fermi level are averaged over about 0.1 eV, so beside a steep edge they take in its tail.", "The rest of the states lies in shells that aren't named, such as most elements' outer s, or in no orbital, as between the atoms. Most metals' empty p shells aren't projected on, so their neighbours' counts and shares take in part of that weight.", "The d shell of La is wide enough to take in part of the neighbours' states, so its weight in the filled states and at the Fermi level can be too high.", "The f shell of La is empty in the free atom, so its count is mixed in from other states, and its weight in the filled states and at the Fermi level depends much on the projection.", "These states are calculated without spin–orbit coupling, which would split Au 5d and Pb 6p.", "The remaining notes are on the crystal's structure and ground state.", "A real form can lie above another if it is made at high pressure or temperature. DFT can also misrank two forms, as r²SCAN puts rutile above anatase, and hcp Co above bcc."], "values": {"filled_shells": {"La 5d": {"electrons_per_atom": 1.9, "centre_eV": -2.46, "lower_mark_eV": -7.2, "upper_mark_eV": -0.6}, "La 4f": {"electrons_per_atom": 0.2, "centre_eV": -1.65, "lower_mark_eV": -5.0, "upper_mark_eV": -0.4}, "Au 5d": {"electrons_per_atom": 9.6, "centre_eV": -4.89, "lower_mark_eV": -5.5, "upper_mark_eV": -4.1}, "Pb 6s": {"electrons_per_atom": 1.5, "centre_eV": -9.08, "lower_mark_eV": -9.8, "upper_mark_eV": -4.3}, "Pb 6p": {"electrons_per_atom": 3.1, "centre_eV": -2.31, "lower_mark_eV": -5.5, "upper_mark_eV": -0.6}}, "states_at_the_fermi_level_per_eV_per_atom": 0.18, "mean_states_per_eV_per_atom_in_ranges_from_the_fermi_level": {"−1.5 to 0 eV": 0.57, "−0.3 to 0 eV": 0.13, "0 to 0.3 eV": 0.5, "0 to 1.5 eV": 1.08}, "shares_at_the_fermi_level_percent": {"La 5d": 53, "Pb 6p": 18, "La 4f": 8, "Au 5d": 7, "Pb 6s": 3, "the rest": 11}, "states_at_the_fermi_level_per_eV_per_atom_of_its_element": {"La 5d": 0.29, "La 4f": 0.042, "Au 5d": 0.04, "Pb 6s": 0.015, "Pb 6p": 0.1}}, "structure": {"cell": {"a": 4.831, "c": 8.248}, "sites": [["La", "2a", 0, 0, 0], ["Au", "2c", "1/3", "2/3", 0.25], ["Pb", "2d", "1/3", "2/3", 0.75]], "relaxed_in": "r²SCAN", "starting_structure": "a calculated one from the Materials Project"}, "ground_state": {"method": "r²SCAN", "program": "our DFT code", "energy_above_hull_meV_per_atom": 101, "magnetic_order": "none"}, "notes_on_the_results": {"notes": ["Within 1.5 eV of the Fermi level the density of states, per eV and atom and averaged over about 0.1 eV, is highest (6.45) at the upper end of that range. Within 1.5 eV of the Fermi level it is lowest (0.12) at −0.15 eV.", "The remaining notes are on the crystal's structure and ground state.", "The crystal lies 101 meV per atom above another structure of this formula, one built by analogy with a form of GdAuPb, in space group F-43m."]}, "run_times": {"this_property": ["Our DFT code, r²SCAN single point with density of states (6 atoms, 405 k-points, 2,048-point k-mesh for the density of states): 32 s on 4 vCPUs (AMD EPYC)."]}}